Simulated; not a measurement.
{"formula": "CuAu6In", "space_group": "P4/mmm", "property": "orbital make-up of the electronic states", "method": {"name": "r²SCAN, with Löwdin's projections of the states", "program": "our DFT code", "known_error": "In our tests on 61 crystals, our DFT code and VASP agreed within 0.05 eV on a centre and 1 point on a share nine times in ten, but another choice of orbitals often changes a share by 10 to 60% of itself, and typically moves a centre by 0.1 eV, or by 0.3 for an early metal's d and 0.7 for a metal's p."}, "notes": ["Our DFT code projects the states on free atoms' orbitals, made orthogonal by Löwdin's method, and our own script averages over energy, so counts and shares are approximate.", "A shell's centre is the mean energy of the middle 80% of its filled states, over all its element's atoms, and its marks are the means around their 10% and 90% points. Its count includes its share of the bonds, so a formally empty shell has one too.", "Energies are from the Fermi level, and states are counted down to −12 eV, or −17 for In 5s and In 5p. A shell may have gaps between its marks, so its centre is a mean and needn't be a level. Weight in a distant band can pull a mark far out, and the centre too.", "Densities of states are of both spins, and are converged to about 5%, except beside narrow peaks and in dips. Those at the Fermi level are averaged over about 0.1 eV, so beside a steep edge they take in its tail.", "These states are calculated without spin–orbit coupling, which would split Au 5d and In 5p."], "caution": "Some of these results are doubtful; see the notes after them.", "structure": {"cell": {"a": 4.129, "c": 8.106}, "sites": [["Cu", "1a", 0, 0, 0], ["Au", "1c", 0.5, 0.5, 0], ["Au", "1d", 0.5, 0.5, 0.5], ["Au", "4i", 0, 0.5, 0.2375], ["In", "1b", 0, 0, 0.5]], "relaxed_in": "r²SCAN", "starting_structure": "a calculated one from the Alexandria database"}, "values": {"filled_shells": {"Cu 3d": {"electrons_per_atom": 9.8, "centre_eV": -2.32, "lower_mark_eV": -4.0, "upper_mark_eV": -1.8}, "Au 5d": {"electrons_per_atom": 9.7, "centre_eV": -4.72, "lower_mark_eV": -6.5, "upper_mark_eV": -2.7}, "In 5s": {"electrons_per_atom": 1.4, "centre_eV": -6.26, "lower_mark_eV": -9.4, "upper_mark_eV": -1.2}, "In 5p": {"electrons_per_atom": 2.4, "centre_eV": -4.42, "lower_mark_eV": -7.9, "upper_mark_eV": -0.5}}, "states_at_the_fermi_level_per_eV_per_atom": 0.3, "mean_states_per_eV_per_atom_in_ranges_from_the_fermi_level": {"−1.5 to 0 eV": 0.3, "−0.3 to 0 eV": 0.3, "0 to 0.3 eV": 0.32, "0 to 1.5 eV": 0.28}, "shares_at_the_fermi_level_percent": {"Au 5d": 26, "In 5p": 19, "In 5s": 5, "Cu 3d": 3, "the rest": 47}, "states_at_the_fermi_level_per_eV_per_atom_of_its_element": {"Cu 3d": 0.079, "Au 5d": 0.11, "In 5s": 0.12, "In 5p": 0.45}}, "ground_state": {"method": "r²SCAN", "program": "our DFT code", "energy_above_hull_meV_per_atom": 21, "magnetic_order": "none"}, "notes_on_the_results": {"notes": ["Within 1.5 eV of the Fermi level the density of states, per eV and atom and averaged over about 0.1 eV, is highest (0.48) at the lower end of that range. Within 1.5 eV of the Fermi level it is lowest (0.20) at +1.40 eV.", "The rest of the states lies in shells that aren't named, such as most elements' outer s, or in no orbital, as between the atoms. At the Fermi level it is so large that the named shells are a poor description. Most metals' empty p shells aren't projected on, so their neighbours' counts and shares take in part of that weight."]}, "run_times": {"this_property": ["Our DFT code, r²SCAN single point with density of states (8 atoms, 405 k-points, 2,048-point k-mesh for the density of states): 17 s on 16 vCPUs (AMD EPYC)."]}}